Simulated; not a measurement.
{"formula": "Mg2Ni3Ga2", "space_group": "R-3m", "property": "electric field gradients and quadrupole couplings", "method": {"name": "r²SCAN", "program": "our DFT code", "known_error": "In our tests on 74 crystals, 83 quadrupole couplings of various elements lay typically 10% from the measured ones, and within 25% four times in five, though small ones can be far off."}, "notes": ["The gradients are for atoms at rest. Vzz is the tensor's principal value of largest size. A coupling is the size of eQVzz/h, for the isotope's tabulated quadrupole moment Q (Stone, IAEA, INDC(NDS)-0833, 2021). A site's number counts its element's sites in the structure's order."], "caution": "Some of these results are doubtful; see the notes after them.", "values": {"sites": {"Mg": {"Vzz_1e21_V_per_m2": 1.57, "asymmetry": 0.0, "isotope": "25Mg", "quadrupole_coupling_size_MHz": 7.56, "highest_NQR_line_MHz": 2.27}, "Ni1": {"Vzz_1e21_V_per_m2": 0.74, "asymmetry": 0.0, "isotope": "61Ni", "quadrupole_coupling_size_MHz": 2.92, "highest_NQR_line_MHz": 1.46}, "Ni2": {"Vzz_1e21_V_per_m2": 0.31, "asymmetry": 0.0, "isotope": "61Ni", "quadrupole_coupling_size_MHz": 1.2, "highest_NQR_line_MHz": 0.598}, "Ga": {"Vzz_1e21_V_per_m2": -8.03, "asymmetry": 0.0, "Vzz_axis": "along c (towards a neighbouring Ni)", "isotope": "69Ga", "quadrupole_coupling_size_MHz": 33.2, "highest_NQR_line_MHz": 16.6}}}, "structure": {"cell": {"a": 4.206, "c": 19.282}, "sites": [["Mg", "6c", 0, 0, 0.3827], ["Ni", "3a", 0, 0, 0], ["Ni", "6c", 0, 0, 0.2489], ["Ga", "6c", 0, 0, 0.1265]], "relaxed_in": "r²SCAN", "starting_structure": "a calculated one from the Alexandria database"}, "ground_state": {"method": "r²SCAN", "program": "our DFT code", "energy_above_hull_meV_per_atom": 109, "magnetic_order": "none"}, "notes_on_the_results": {"notes": ["By Löwdin's projections, Ga's p orbital along the axis of Vzz holds 1.00 electrons, and the two across it 0.83 each on average. These counts move charge from anions to cations, so they compare only between sites with like neighbours, and to about 0.03 electron. In our tests an imbalance of under 0.2 electron followed the gradient poorly.", "The gradient at Ni1 and Ni2 is less sure than the known error says. In our repeats of gradients over 0.3 × 10²¹ V/m² that passed our other checks, our DFT code's and VASP's sizes differed by over a quarter at 17 of 48 sites of Ni and 12 of 44 of Ir, against 4% of all others.", "At Mg, Ni1 and Ni2, a coarser mesh of k-points may change the gradient by up to a quarter, or by 0.04 × 10²¹ V/m² where it is small."]}, "run_times": {"this_property": ["Our DFT code, r²SCAN single point with electric field gradients (7 atoms, 4,000 k-points): 19 s on 16 vCPUs (Intel Xeon).", "Our DFT code, r²SCAN single point with electric field gradients (7 atoms, 2,048 k-points): 40 s on 4 vCPUs (Intel Xeon).", "Our DFT code, r²SCAN single point (7 atoms, 864 k-points): 22 s on 4 vCPUs (Intel Xeon).", "Together these used 9.2 vCPU-minutes."]}}